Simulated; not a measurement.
{"formula": "EuRhO3", "space_group": "Pnma", "property": "Bader charges", "method": {"name": "r²SCAN, with Bader's analysis of the density", "program": "our DFT code", "known_error": "In our tests on over 100 crystals, our DFT code's and VASP's mean charges of an element differed by 0.01 e in the median, and by about 0.3 e at most, in perchlorates, where our DFT code's match a calculation with all the electrons."}, "notes": ["A Bader charge is not an oxidation state: in a salt it's usually smaller, and in an alloy it also counts how the atoms share the space.", "Our own script averages the atoms' charges, and gives any maximum of the density on a bond between two like atoms of a non-metal or metalloid to those atoms.", "The remaining notes are on the crystal's structure and ground state.", "r²SCAN puts Eu's filled 4f levels too high, which narrows the gap of a compound of divalent Eu or closes it, and its volume can be 5% too small. It also binds trivalent Eu too weakly, by about 0.6 eV for each Eu atom beyond its usual error, in our test against measurement.", "Beside the open 4f shell of trivalent Ce, Eu or Yb, the gap in r²SCAN usually opens at the 4f levels, and was 4 to 8 times too narrow in our tests on five oxides.", "r²SCAN can choose the wrong magnetic order, or give one to a crystal that really has none."], "caution": "The crystal's structure or ground state is in some doubt; see the notes after the results.", "structure": {"cell": {"a": 5.745, "b": 7.695, "c": 5.363}, "sites": [["Eu", "4c", 0.0771, 0.25, 0.4754], ["Rh", "4a", 0, 0, 0], ["O", "4c", 0.4645, 0.25, 0.6126], ["O", "8d", 0.1954, 0.5546, 0.6869]], "relaxed_in": "r²SCAN", "starting_structure": "a measured one from the Crystallography Open Database"}, "values": {"mean_charges_e": {"Eu": 2.02, "Rh": 1.37, "O": -1.13}, "mean_basin_volumes_Å3": {"Eu": 14.4, "Rh": 11.5, "O": 11.1}}, "ground_state": {"method": "r²SCAN", "program": "our DFT code", "energy_above_hull_meV_per_atom": 0, "magnetic_order": "ferromagnetic", "kind_of_order_is_decided_in_this_method": false}, "notes_on_the_results": {"notes": ["The remaining notes are on the crystal's structure and ground state.", "Learned potentials relaxed some other structures of this formula and put them higher, and DFT didn't calculate them, so one may still be lower.", "Its Eu has a moment of about 6 μB, which marks it as trivalent, or nearly so. The real trivalent ion has no moment in its ground state, since its orbital moment, which is left out here, cancels its spin. r²SCAN also puts its one empty majority-spin 4f level at or just above the Fermi level, which closes any real gap or makes it far too narrow.", "The magnetic order is undecided, since an order that lay near or below parallel spins in rougher runs has no final run on this structure.", "A distortion to a lower symmetry shifts atoms by up to 0.04 Å, which is averaged out in the structure that is given."]}, "run_times": {"this_property": ["Our DFT code, r²SCAN single point with Bader charges (20 atoms, 392 k-points, spin-polarised): 3.4 min on 16 vCPUs (AMD EPYC)."]}}